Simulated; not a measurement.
{"formula": "YSc4Ni5", "space_group": "P4/mmm", "property": "plasma frequency and Fermi velocity", "method": {"name": "r²SCAN", "program": "The DFT code and BoltzTraP2 26.3.1", "known_error": "In our tests on 28 metals, its plasma frequencies missed the measured ones by 13% in the median and were mostly too high, most of all in the magnets Fe and FeSn, at 1.7 and 2.6 times the measured."}, "notes": ["BoltzTraP2 interpolated the bands from 1995 irreducible k-points. The sums over the Fermi surface are at 300 K, without spin–orbit coupling. The plasma frequency is Drude's, unscreened. All electrons are taken to have one mean free path λ, which isn't calculated. Correlations that make electrons heavier are left out."], "structure": {"cell": {"a": 3.191, "c": 15.945}, "sites": [["Y", "1a", 0, 0, 0], ["Sc", "2g", 0, 0, 0.2082], ["Sc", "2g", 0, 0, 0.403], ["Ni", "1d", 0.5, 0.5, 0.5], ["Ni", "2h", 0.5, 0.5, 0.1187], ["Ni", "2h", 0.5, 0.5, 0.3079]], "relaxed_in": "r²SCAN", "starting_structure": "a calculated one from the Alexandria database"}, "values": {"plasma_frequency_eV": 5.02, "rms_fermi_velocity_1e5_m_per_s": 5.14, "resistivity_times_mean_free_path_1e-16_ohm_m2": 10.5, "lowest_plasma_frequency_eV": 2.95, "highest_plasma_frequency_eV": 5.78, "resistivity_times_mean_free_path_along_best_axis_1e-16_ohm_m2": 8.09, "resistivity_times_mean_free_path_along_worst_axis_1e-16_ohm_m2": 25.8}, "ground_state": {"method": "r²SCAN", "program": "dft", "energy_above_hull_meV_per_atom": 19, "magnetic_order": "none"}, "notes_on_the_results": {"notes": ["The plasma frequency is 5.78 eV in the ab plane and 2.95 along c, with a root mean square of 5.02. On their own k-mesh, these sums have 0.59 states per eV and atom at the Fermi level.", "The resistivity times λ is 8.09 × 10⁻¹⁶ Ω m² in the ab plane and 25.8 along c, with a harmonic mean of 10.5."]}, "run_times": {"this_property": ["r²SCAN single point with band energies (10 atoms, 288 k-points, bands at 57 k-points): 18 s on 4 vCPUs (AMD EPYC).", "r²SCAN single point with band energies, 9 runs (10 atoms, 288 k-points): from 7 s (bands at 144 k-points) to 27 s (bands at 997 k-points) on 16 vCPUs (AMD EPYC), summing to 2.6 min.", "BoltzTraP2, band interpolation and Boltzmann transport, 5 runs (10 atoms, 9 bands): from 4 s (57 irreducible k-points) to 24 s (1,995 irreducible k-points) on 4 vCPUs (AMD EPYC), summing to 45 s.", "Together these used 46 vCPU-minutes."]}}